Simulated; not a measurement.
{"material": "amorphous Al₀.₅Ti₀.₅O₁.₀₇N₀.₄₆ on GaN", "family": "amorphous insulators on GaN and silicon carbide", "design": {"channel": "GaN", "host": "Ti", "guest": "Al", "share": 0.5, "nitrogen": 0.3}, "what": "one periodic stack of amorphous Al₀.₅Ti₀.₅O₁.₀₇N₀.₄₆ and GaN(0001), with two interfaces", "formula": "Al25Ga120Ti25H18N145O59", "method": "Quenched from the melt with the learned potential PET-MAD, and partly relaxed in r²SCAN with the channel's inner planes held. The barriers use this stack's line-up, HSE06 edges for the channel, and dielectric-dependent PBE0 edges for the vibrating glass. The channel is two mirrored halves, whose backs are capped with hydrogen and face each other across a gap.", "check_against_measurements": {"summary": "Barriers for holes were compared with 18 photoemission values from three groups, mostly of simple oxides on GaN. A change of insulator within one group's values was 0.63 eV off, against 1.03 eV for predicting no change, but among the metal oxides alone it was hardly better than predicting no change. Barriers for electrons failed the same check (1.6 eV off, no better than no change), and oxynitrides, the interface's own dipole and the other properties are unchecked.", "properties": {"barrier for holes": {"bar": "missed, with an error in a change of 0.63 eV, where 0.5 was allowed and predicting no change gives 1.03", "least_change_taken_as_resolved": "0.65 eV"}}, "failed": {"barrier for electrons": "an error in a change of 1.63 eV, against a bar of 0.50 and 1.60 for predicting no change"}}, "known_limit": "Against 12 measured cases on GaN and SiC, ten of this method's conduction edges were within about 0.8 eV, as often high as low. MgO's was about 3 eV too low, and that of an oxide of Al and Ti 1.5 eV too high. So a change in the barrier for electrons between insulators was no better than predicting none.", "caveats": ["By our own rule, a cell is partly crystallised if its cations' strongest Bragg peak is over half a perfect crystal's. Glassy ones have 0.15 to 0.4 of it, and some lie between.", "The hybrid's gaps of these glasses can miss those of real films by about 2 eV either way. Silica's is 9.9 eV against a measured 8.9 (Afanas'ev and Stesmans, 2000), and MgO's barriers on GaN are 2.3 eV for holes and 0.1 for electrons, against a measured 1.2 and 2.8 (Supardan and colleagues, 2019)."], "why_null": "On GaN, this method put the conduction edge about 3 eV too low for MgO, and 1.5 eV too high for an oxide of Al and Ti, so it gives no barrier for electrons for insulators like those.", "against_photoemission": "This very pair wasn't compared. In the check's Al₀.₆₄Ti₀.₃₆O₁.₆₈ on GaN, the insulator's conduction edge over the channel's valence edge is 1.55 eV above one group's measured value, and the barrier for holes is 0.66 eV above one group's measured value. Nitrogen moves the valence edge, and this design may miss by another amount.", "quench_ps": 13.8, "partly_crystallised": false, "strongest_bragg_peak_of_the_cations": 0.321, "barriers_ev": {"electrons": null, "holes": -0.462}, "r2scan_gap_at_one_k_point_ev": 1.395, "largest_force_left_ev_angstrom": 0.114, "structure_from_learned_potential": {"lattice_angstrom": [[9.567, 5.524, 0.0], [-9.567, 5.524, 0.0], [0.0, 0.0, 46.128]], "sites_fractional": [["Ga", 0.9969, 0.5067, 0.6092], ["Ga", 0.161, 0.8346, 0.6092], ["Ga", 0.9951, 0.0017, 0.606], ["Ga", 0.1606, 0.3388, 0.6078], ["Ga", 0.3314, 0.6683, 0.6111], ["Ga", 0.3294, 0.171, 0.608], ["Ga", 0.4926, 0.5003, 0.6086], ["Ga", 0.662, 0.84, 0.6092], ["Ga", 0.4965, 0.0051, 0.606], ["Ga", 0.6639, 0.3402, 0.6062], ["Ga", 0.83, 0.67, 0.6087], ["Ga", 0.8307, 0.1731, 0.6051], ["N", 0.1674, 0.6707, 0.5958], ["N", 0.3266, 0.0019, 0.5944], ["N", 0.1618, 0.171, 0.5948], ["N", 0.3295, 0.5048, 0.5944], ["N", 0.4939, 0.8343, 0.5951], ["N", 0.4945, 0.3365, 0.5936], ["N", 0.6615, 0.6707, 0.5964], ["N", 0.8281, 0.0025, 0.5935], ["N", 0.6631, 0.1715, 0.593], ["N", 0.8325, 0.5065, 0.5936], ["N", 0.9965, 0.8351, 0.5939], ["N", 0.9967, 0.3408, 0.5933], ["Ga", 0.1673, 0.667, 0.5528], ["Ga", 0.3318, 1.0, 0.552], ["Ga", 0.1664, 0.1677, 0.552], ["Ga", 0.333, 0.5012, 0.5522], ["Ga", 0.4987, 0.8324, 0.5523], ["Ga", 0.4991, 0.3337, 0.5516], ["Ga", 0.6661, 0.6671, 0.5527], ["Ga", 0.8322, 0.9997, 0.5514], ["Ga", 0.6662, 0.1674, 0.5511], ["Ga", 0.8341, 0.5011, 0.5517], ["Ga", 0.9997, 0.8329, 0.5518], ["Ga", 0.0002, 0.335, 0.5515], ["N", 0.0, 0.5, 0.5381], ["N", 0.1667, 0.8333, 0.5381], ["N", 0.0, 0.0, 0.5381], ["N", 0.1667, 0.3333, 0.5381], ["N", 0.3333, 0.6667, 0.5381], ["N", 0.3333, 0.1667, 0.5381], ["N", 0.5, 0.5, 0.5381], ["N", 0.6667, 0.8333, 0.5381], ["N", 0.5, 0.0, 0.5381], ["N", 0.6667, 0.3333, 0.5381], ["N", 0.8333, 0.6667, 0.5381], ["N", 0.8333, 0.1667, 0.5381], ["Ga", 0.0, 0.5, 0.4956], ["Ga", 0.1667, 0.8333, 0.4956], ["Ga", 0.0, 0.0, 0.4956], ["Ga", 0.1667, 0.3333, 0.4956], ["Ga", 0.3333, 0.6667, 0.4956], ["Ga", 0.3333, 0.1667, 0.4956], ["Ga", 0.5, 0.5, 0.4956], ["Ga", 0.6667, 0.8333, 0.4956], ["Ga", 0.5, 0.0, 0.4956], ["Ga", 0.6667, 0.3333, 0.4956], ["Ga", 0.8333, 0.6667, 0.4956], ["Ga", 0.8333, 0.1667, 0.4956], ["N", 0.1667, 0.6667, 0.4818], ["N", 0.3333, 1.0, 0.4818], ["N", 0.1667, 0.1667, 0.4818], ["N", 0.3333, 0.5, 0.4818], ["N", 0.5, 0.8333, 0.4818], ["N", 0.5, 0.3333, 0.4818], ["N", 0.6667, 0.6667, 0.4818], ["N", 0.8333, 1.0, 0.4818], ["N", 0.6667, 0.1667, 0.4818], ["N", 0.8333, 0.5, 0.4818], ["N", 0.0, 0.8333, 0.4818], ["N", 1.0, 0.3333, 0.4818], ["Ga", 0.1667, 0.6667, 0.4393], ["Ga", 0.3333, 1.0, 0.4393], ["Ga", 0.1667, 0.1667, 0.4393], ["Ga", 0.3333, 0.5, 0.4393], ["Ga", 0.5, 0.8333, 0.4393], ["Ga", 0.5, 0.3333, 0.4393], ["Ga", 0.6667, 0.6667, 0.4393], ["Ga", 0.8333, 1.0, 0.4393], ["Ga", 0.6667, 0.1667, 0.4393], ["Ga", 0.8333, 0.5, 0.4393], ["Ga", 0.0, 0.8333, 0.4393], ["Ga", 1.0, 0.3333, 0.4393], ["N", 0.0, 0.5, 0.4255], ["N", 0.1667, 0.8333, 0.4255], ["N", 0.0, 0.0, 0.4255], ["N", 0.1667, 0.3333, 0.4255], ["N", 0.3333, 0.6667, 0.4255], ["N", 0.3333, 0.1667, 0.4255], ["N", 0.5, 0.5, 0.4255], ["N", 0.6667, 0.8333, 0.4255], ["N", 0.5, 0.0, 0.4255], ["N", 0.6667, 0.3333, 0.4255], ["N", 0.8333, 0.6667, 0.4255], ["N", 0.8333, 0.1667, 0.4255], ["Ga", 0.0, 0.5, 0.383], ["Ga", 0.1667, 0.8333, 0.383], ["Ga", 0.0, 0.0, 0.383], ["Ga", 0.1667, 0.3333, 0.383], ["Ga", 0.3333, 0.6667, 0.383], ["Ga", 0.3333, 0.1667, 0.383], ["Ga", 0.5, 0.5, 0.383], ["Ga", 0.6667, 0.8333, 0.383], ["Ga", 0.5, 0.0, 0.383], ["Ga", 0.6667, 0.3333, 0.383], ["Ga", 0.8333, 0.6667, 0.383], ["Ga", 0.8333, 0.1667, 0.383], ["N", 0.1667, 0.6667, 0.3692], ["N", 0.3333, 1.0, 0.3692], ["N", 0.1667, 0.1667, 0.3692], ["N", 0.3333, 0.5, 0.3692], ["N", 0.5, 0.8333, 0.3692], ["N", 0.5, 0.3333, 0.3692], ["N", 0.6667, 0.6667, 0.3692], ["N", 0.8333, 1.0, 0.3692], ["N", 0.6667, 0.1667, 0.3692], ["N", 0.8333, 0.5, 0.3692], ["N", 0.0, 0.8333, 0.3692], ["N", 1.0, 0.3333, 0.3692], ["H", 0.3333, 1.0, 0.3471], ["H", 0.1667, 0.1667, 0.3471], ["H", 0.3333, 0.5, 0.3471], ["H", 0.5, 0.8333, 0.3471], ["H", 0.6667, 0.6667, 0.3471], ["H", 0.6667, 0.1667, 0.3471], ["H", 0.8333, 0.5, 0.3471], ["H", 0.0, 0.8333, 0.3471], ["H", 1.0, 0.3333, 0.3471], ["Ga", 0.0037, 0.4983, 0.0003], ["Ga", 0.1779, 0.8415, 0.0019], ["Ga", 0.0036, 0.9993, 0.0015], ["Ga", 0.171, 0.3363, 0.9998], ["Ga", 0.3391, 0.6679, 0.0002], ["Ga", 0.3412, 0.1751, 0.0], ["Ga", 0.5061, 0.5048, 0.0035], ["Ga", 0.6713, 0.8326, 0.9995], ["Ga", 0.5153, 0.0104, 0.001], ["Ga", 0.6698, 0.3439, 0.9987], ["Ga", 0.8449, 0.6696, 0.0005], ["Ga", 0.8399, 0.1661, 0.9998], ["N", 0.1714, 0.669, 0.0124], ["N", 0.3458, 0.0087, 0.0138], ["N", 0.1712, 0.168, 0.0129], ["N", 0.3355, 0.5014, 0.0149], ["N", 0.5066, 0.8381, 0.0132], ["N", 0.5036, 0.3366, 0.0151], ["N", 0.6781, 0.6715, 0.014], ["N", 0.8359, 0.9986, 0.0143], ["N", 0.6778, 0.1786, 0.0133], ["N", 0.8399, 0.5023, 0.0143], ["N", 0.0089, 0.8362, 0.015], ["N", 0.0037, 0.3334, 0.0144], ["Ga", 0.167, 0.6664, 0.0561], ["Ga", 0.3354, 0.0017, 0.0565], ["Ga", 0.1675, 0.1672, 0.0561], ["Ga", 0.3327, 0.4997, 0.0569], ["Ga", 0.5011, 0.834, 0.0562], ["Ga", 0.5007, 0.3332, 0.057], ["Ga", 0.669, 0.6681, 0.0566], ["Ga", 0.8333, 0.9998, 0.0565], ["Ga", 0.6688, 0.1692, 0.056], ["Ga", 0.8339, 0.4999, 0.0564], ["Ga", 0.0007, 0.8334, 0.057], ["Ga", 0.0002, 0.3331, 0.0564], ["N", 0.0, 0.5, 0.0702], ["N", 0.1667, 0.8333, 0.0702], ["N", 0.0, 0.0, 0.0702], ["N", 0.1667, 0.3333, 0.0702], ["N", 0.3333, 0.6667, 0.0702], ["N", 0.3333, 0.1667, 0.0702], ["N", 0.5, 0.5, 0.0702], ["N", 0.6667, 0.8333, 0.0702], ["N", 0.5, 0.0, 0.0702], ["N", 0.6667, 0.3333, 0.0702], ["N", 0.8333, 0.6667, 0.0702], ["N", 0.8333, 0.1667, 0.0702], ["Ga", 0.0, 0.5, 0.1126], ["Ga", 0.1667, 0.8333, 0.1126], ["Ga", 0.0, 0.0, 0.1126], ["Ga", 0.1667, 0.3333, 0.1126], ["Ga", 0.3333, 0.6667, 0.1126], ["Ga", 0.3333, 0.1667, 0.1126], ["Ga", 0.5, 0.5, 0.1126], ["Ga", 0.6667, 0.8333, 0.1126], ["Ga", 0.5, 0.0, 0.1126], ["Ga", 0.6667, 0.3333, 0.1126], ["Ga", 0.8333, 0.6667, 0.1126], ["Ga", 0.8333, 0.1667, 0.1126], ["N", 0.1667, 0.6667, 0.1265], ["N", 0.3333, 1.0, 0.1265], ["N", 0.1667, 0.1667, 0.1265], ["N", 0.3333, 0.5, 0.1265], ["N", 0.5, 0.8333, 0.1265], ["N", 0.5, 0.3333, 0.1265], ["N", 0.6667, 0.6667, 0.1265], ["N", 0.8333, 1.0, 0.1265], ["N", 0.6667, 0.1667, 0.1265], ["N", 0.8333, 0.5, 0.1265], ["N", 0.0, 0.8333, 0.1265], ["N", 1.0, 0.3333, 0.1265], ["Ga", 0.1667, 0.6667, 0.1689], ["Ga", 0.3333, 1.0, 0.1689], ["Ga", 0.1667, 0.1667, 0.1689], ["Ga", 0.3333, 0.5, 0.1689], ["Ga", 0.5, 0.8333, 0.1689], ["Ga", 0.5, 0.3333, 0.1689], ["Ga", 0.6667, 0.6667, 0.1689], ["Ga", 0.8333, 1.0, 0.1689], ["Ga", 0.6667, 0.1667, 0.1689], ["Ga", 0.8333, 0.5, 0.1689], ["Ga", 0.0, 0.8333, 0.1689], ["Ga", 1.0, 0.3333, 0.1689], ["N", 0.0, 0.5, 0.1828], ["N", 0.1667, 0.8333, 0.1828], ["N", 0.0, 0.0, 0.1828], ["N", 0.1667, 0.3333, 0.1828], ["N", 0.3333, 0.6667, 0.1828], ["N", 0.3333, 0.1667, 0.1828], ["N", 0.5, 0.5, 0.1828], ["N", 0.6667, 0.8333, 0.1828], ["N", 0.5, 0.0, 0.1828], ["N", 0.6667, 0.3333, 0.1828], ["N", 0.8333, 0.6667, 0.1828], ["N", 0.8333, 0.1667, 0.1828], ["Ga", 0.0, 0.5, 0.2252], ["Ga", 0.1667, 0.8333, 0.2252], ["Ga", 0.0, 0.0, 0.2252], ["Ga", 0.1667, 0.3333, 0.2252], ["Ga", 0.3333, 0.6667, 0.2252], ["Ga", 0.3333, 0.1667, 0.2252], ["Ga", 0.5, 0.5, 0.2252], ["Ga", 0.6667, 0.8333, 0.2252], ["Ga", 0.5, 0.0, 0.2252], ["Ga", 0.6667, 0.3333, 0.2252], ["Ga", 0.8333, 0.6667, 0.2252], ["Ga", 0.8333, 0.1667, 0.2252], ["N", 0.1667, 0.6667, 0.2391], ["N", 0.3333, 1.0, 0.2391], ["N", 0.1667, 0.1667, 0.2391], ["N", 0.3333, 0.5, 0.2391], ["N", 0.5, 0.8333, 0.2391], ["N", 0.5, 0.3333, 0.2391], ["N", 0.6667, 0.6667, 0.2391], ["N", 0.8333, 1.0, 0.2391], ["N", 0.6667, 0.1667, 0.2391], ["N", 0.8333, 0.5, 0.2391], ["N", 0.0, 0.8333, 0.2391], ["N", 1.0, 0.3333, 0.2391], ["H", 0.3333, 1.0, 0.2612], ["H", 0.1667, 0.1667, 0.2612], ["H", 0.3333, 0.5, 0.2612], ["H", 0.5, 0.8333, 0.2612], ["H", 0.6667, 0.6667, 0.2612], ["H", 0.6667, 0.1667, 0.2612], ["H", 0.8333, 0.5, 0.2612], ["H", 0.0, 0.8333, 0.2612], ["H", 1.0, 0.3333, 0.2612], ["O", 0.9924, 0.5525, 0.7526], ["Al", 0.7173, 0.3622, 0.8905], ["Ti", 0.9827, 0.1609, 0.7295], ["O", 0.0484, 0.8263, 0.9094], ["N", 0.6666, 0.4004, 0.9591], ["O", 0.7151, 0.3548, 0.8524], ["O", 0.8384, 0.6729, 0.6492], ["O", 0.9724, 0.9533, 0.9619], ["O", 0.3463, 0.6665, 0.6538], ["O", 0.6847, 0.0269, 0.9082], ["O", 0.1394, 0.4913, 0.6931], ["N", 0.4126, 0.354, 0.8477], ["O", 0.3223, 0.0605, 0.8412], ["O", 0.3381, 0.763, 0.7666], ["O", 0.8505, 0.1844, 0.8549], ["N", 0.2524, 0.5204, 0.8162], ["Ti", 0.935, 0.1019, 0.8243], ["N", 0.5226, 0.0569, 0.8665], ["O", 0.4777, 0.7611, 0.9057], ["Al", 0.6334, 0.6196, 0.7724], ["Ti", 0.9952, 0.3057, 0.9412], ["N", 0.144, 0.8346, 0.6508], ["O", 0.8155, 0.4197, 0.8033], ["Al", 0.1078, 0.4999, 0.7338], ["O", 0.3491, 0.3614, 0.7929], ["Al", 0.6499, 0.3855, 0.8185], ["Ti", 0.6231, 0.1861, 0.6682], ["O", 0.6349, 0.4586, 0.6967], ["O", 0.9795, 0.464, 0.9593], ["O", 0.9589, 0.9752, 0.6461], ["O", 0.6583, 0.8815, 0.6492], ["Al", 0.1892, 0.552, 0.8521], ["O", 0.0555, 0.8594, 0.7516], ["Al", 0.2936, 0.4835, 0.669], ["O", 0.512, 0.5162, 0.7447], ["O", 0.9467, 0.0266, 0.8592], ["Al", 0.7866, 0.9447, 0.7766], ["Al", 0.1006, 0.0162, 0.7687], ["O", 0.1402, 0.1957, 0.8209], ["N", 0.6618, 0.3559, 0.6468], ["Al", 0.7025, 0.8646, 0.7237], ["O", 0.4466, 0.4738, 0.6479], ["O", 0.8901, 0.9664, 0.9087], ["N", 0.2263, 0.1367, 0.8894], ["Al", 0.3187, 0.2027, 0.817], ["N", 0.8379, 0.1342, 0.9586], ["Ti", 0.9747, 0.3517, 0.6689], ["N", 0.9917, 0.517, 0.6511], ["Al", 0.4351, 0.6137, 0.8839], ["O", 0.2625, 0.0766, 0.786], ["Ti", 0.8433, 0.0166, 0.6668], ["O", 0.78, 0.2993, 0.9208], ["Ti", 0.3817, 0.846, 0.7325], ["O", 0.9959, 0.2458, 0.9063], ["O", 0.4739, 0.1754, 0.688], ["O", 0.5304, 0.0496, 0.96], ["N", 0.2292, 0.4681, 0.7563], ["Al", 0.8234, 0.4496, 0.7663], ["O", 0.4076, 0.891, 0.82], ["Al", 0.2574, 0.8709, 0.843], ["O", 0.5006, 0.022, 0.646], ["N", 0.7219, 0.9656, 0.812], ["Ti", 0.4503, 0.5044, 0.8234], ["O", 0.9698, 0.1742, 0.6889], ["Ti", 0.4984, 0.3688, 0.9368], ["Al", 0.6912, 0.1324, 0.9378], ["O", 0.7437, 0.5501, 0.7576], ["O", 0.1991, 0.8946, 0.962], ["O", 0.5065, 0.5203, 0.9641], ["Ti", 0.1656, 0.3504, 0.7949], ["Ti", 0.8834, 0.3515, 0.8357], ["O", 0.8441, 0.5389, 0.9029], ["Al", 0.0377, 0.715, 0.7353], ["O", 0.1452, 0.3277, 0.9604], ["O", 0.3838, 0.9847, 0.9127], ["N", 0.5196, 0.8075, 0.7114], ["N", 0.6933, 0.2993, 0.7444], ["Al", 0.4309, 0.1441, 0.7676], ["O", 0.1434, 0.9853, 0.6922], ["Al", 0.8663, 0.0936, 0.8867], ["Ti", 0.7967, 0.49, 0.6717], ["Ti", 0.5049, 0.8651, 0.6752], ["O", 0.2628, 0.4735, 0.8752], ["N", 0.4517, 0.4952, 0.9111], ["O", 0.9068, 0.6772, 0.9613], ["Ti", 0.7588, 0.2064, 0.7249], ["O", 0.9543, 0.9957, 0.7906], ["Ti", 0.4939, 0.6549, 0.9411], ["Al", 0.3644, 0.0284, 0.9477], ["N", 0.5186, 0.2168, 0.8035], ["Al", 0.5028, 0.9319, 0.895], ["O", 0.8235, 0.888, 0.6951], ["O", 0.3709, 0.1884, 0.9585], ["Al", 0.0305, 0.8418, 0.9463], ["N", 0.0738, 0.8368, 0.8542], ["O", 0.7276, 0.7893, 0.7556], ["O", 0.3234, 0.1707, 0.6483], ["Al", 0.4925, 0.0765, 0.8283], ["O", 0.9724, 0.2799, 0.8065], ["N", 0.9783, 0.6813, 0.6957], ["Ti", 0.1363, 0.6767, 0.6783], ["O", 0.4325, 0.2672, 0.7426], ["N", 0.5176, 0.683, 0.7929], ["O", 0.8411, 0.1822, 0.6453], ["Al", 0.3159, 0.3382, 0.882], ["Al", 0.8337, 0.9673, 0.9438], ["O", 0.6264, 0.5304, 0.8084], ["O", 0.9606, 0.316, 0.7348], ["Al", 0.3363, 0.6181, 0.7805], ["Ti", 0.839, 0.4945, 0.9417], ["O", 0.3399, 0.8738, 0.688], ["Ti", 0.4557, 0.348, 0.6754], ["O", 0.1487, 0.3683, 0.6468], ["N", 0.5345, 0.2937, 0.9036], ["N", 0.1369, 0.1839, 0.749], ["Ti", 0.4071, 0.1264, 0.8832], ["O", 0.6718, 0.8207, 0.9577], ["O", 0.1865, 0.6971, 0.7218], ["N", 0.7933, 0.0431, 0.7425], ["O", 0.363, 0.6654, 0.9607], ["N", 0.2393, 0.7306, 0.868], ["Ti", 0.985, 0.8278, 0.6724], ["Ti", 0.3247, 0.3637, 0.7395], ["Ti", 0.0581, 0.9685, 0.8818], ["Ti", 0.5462, 0.8187, 0.8199], ["N", 0.3352, 0.382, 0.6974], ["O", 0.6576, 0.0598, 0.6914], ["O", 0.5155, 0.679, 0.8502], ["N", 0.0025, 0.4999, 0.8563], ["Ti", 0.0534, 0.6911, 0.877], ["Al", 0.6053, 0.4153, 0.735], ["O", 0.4384, 0.0174, 0.745], ["Ti", 0.29, 0.0136, 0.6725], ["N", 0.8088, 0.3325, 0.6894]]}, "structure_after_r2scan": {"lattice_angstrom": [[9.567, 5.524, 0.0], [-9.567, 5.524, 0.0], [0.0, 0.0, 46.128]], "sites_fractional": [["Ga", 0.9964, 0.5025, 0.6096], ["Ga", 0.1615, 0.8308, 0.6093], ["Ga", 0.9945, 0.9975, 0.6065], ["Ga", 0.1603, 0.3344, 0.6077], ["Ga", 0.3298, 0.6634, 0.6112], ["Ga", 0.3292, 0.1669, 0.6082], ["Ga", 0.4919, 0.4964, 0.609], ["Ga", 0.6611, 0.8361, 0.6093], ["Ga", 0.4961, 0.0013, 0.6062], ["Ga", 0.6635, 0.3366, 0.6067], ["Ga", 0.8299, 0.6662, 0.609], ["Ga", 0.8304, 0.1688, 0.6055], ["N", 0.1665, 0.6666, 0.5955], ["N", 0.3269, 0.9988, 0.5943], ["N", 0.1615, 0.1668, 0.5948], ["N", 0.3293, 0.5009, 0.5944], ["N", 0.4932, 0.8306, 0.5951], ["N", 0.4942, 0.3333, 0.5938], ["N", 0.6611, 0.667, 0.5965], ["N", 0.8279, 0.9988, 0.5936], ["N", 0.663, 0.1681, 0.5932], ["N", 0.8321, 0.503, 0.5937], ["N", 0.9965, 0.8317, 0.594], ["N", 0.9962, 0.3369, 0.5934], ["Ga", 0.1672, 0.6665, 0.5529], ["Ga", 0.3318, 0.9996, 0.5521], ["Ga", 0.1663, 0.1672, 0.5522], ["Ga", 0.3331, 0.5009, 0.5524], ["Ga", 0.4985, 0.832, 0.5525], ["Ga", 0.4991, 0.3335, 0.5519], ["Ga", 0.6661, 0.6667, 0.553], ["Ga", 0.8323, 0.9995, 0.5516], ["Ga", 0.6663, 0.1672, 0.5514], ["Ga", 0.8341, 0.5008, 0.552], ["Ga", 0.9998, 0.8326, 0.552], ["Ga", 0.0, 0.3348, 0.5517], ["N", 0.0, 0.5, 0.5381], ["N", 0.1667, 0.8333, 0.5381], ["N", 0.0, 0.0, 0.5381], ["N", 0.1667, 0.3333, 0.5381], ["N", 0.3333, 0.6667, 0.5381], ["N", 0.3333, 0.1667, 0.5381], ["N", 0.5, 0.5, 0.5381], ["N", 0.6667, 0.8333, 0.5381], ["N", 0.5, 0.0, 0.5381], ["N", 0.6667, 0.3333, 0.5381], ["N", 0.8333, 0.6667, 0.5381], ["N", 0.8333, 0.1667, 0.5381], ["Ga", 0.0, 0.5, 0.4956], ["Ga", 0.1667, 0.8333, 0.4956], ["Ga", 0.0, 0.0, 0.4956], ["Ga", 0.1667, 0.3333, 0.4956], ["Ga", 0.3333, 0.6667, 0.4956], ["Ga", 0.3333, 0.1667, 0.4956], ["Ga", 0.5, 0.5, 0.4956], ["Ga", 0.6667, 0.8333, 0.4956], ["Ga", 0.5, 0.0, 0.4956], ["Ga", 0.6667, 0.3333, 0.4956], ["Ga", 0.8333, 0.6667, 0.4956], ["Ga", 0.8333, 0.1667, 0.4956], ["N", 0.1667, 0.6667, 0.4818], ["N", 0.3333, 1.0, 0.4818], ["N", 0.1667, 0.1667, 0.4818], ["N", 0.3333, 0.5, 0.4818], ["N", 0.5, 0.8333, 0.4818], ["N", 0.5, 0.3333, 0.4818], ["N", 0.6667, 0.6667, 0.4818], ["N", 0.8333, 1.0, 0.4818], ["N", 0.6667, 0.1667, 0.4818], ["N", 0.8333, 0.5, 0.4818], ["N", 0.0, 0.8333, 0.4818], ["N", 1.0, 0.3333, 0.4818], ["Ga", 0.1667, 0.6667, 0.4393], ["Ga", 0.3333, 1.0, 0.4393], ["Ga", 0.1667, 0.1667, 0.4393], ["Ga", 0.3333, 0.5, 0.4393], ["Ga", 0.5, 0.8333, 0.4393], ["Ga", 0.5, 0.3333, 0.4393], ["Ga", 0.6667, 0.6667, 0.4393], ["Ga", 0.8333, 1.0, 0.4393], ["Ga", 0.6667, 0.1667, 0.4393], ["Ga", 0.8333, 0.5, 0.4393], ["Ga", 0.0, 0.8333, 0.4393], ["Ga", 1.0, 0.3333, 0.4393], ["N", 0.0, 0.5, 0.4255], ["N", 0.1667, 0.8333, 0.4255], ["N", 0.0, 0.0, 0.4255], ["N", 0.1667, 0.3333, 0.4255], ["N", 0.3333, 0.6667, 0.4255], ["N", 0.3333, 0.1667, 0.4255], ["N", 0.5, 0.5, 0.4255], ["N", 0.6667, 0.8333, 0.4255], ["N", 0.5, 0.0, 0.4255], ["N", 0.6667, 0.3333, 0.4255], ["N", 0.8333, 0.6667, 0.4255], ["N", 0.8333, 0.1667, 0.4255], ["Ga", 0.0, 0.5, 0.383], ["Ga", 0.1667, 0.8333, 0.383], ["Ga", 0.0, 0.0, 0.383], ["Ga", 0.1667, 0.3333, 0.383], ["Ga", 0.3333, 0.6667, 0.383], ["Ga", 0.3333, 0.1667, 0.383], ["Ga", 0.5, 0.5, 0.383], ["Ga", 0.6667, 0.8333, 0.383], ["Ga", 0.5, 0.0, 0.383], ["Ga", 0.6667, 0.3333, 0.383], ["Ga", 0.8333, 0.6667, 0.383], ["Ga", 0.8333, 0.1667, 0.383], ["N", 0.1667, 0.6667, 0.3692], ["N", 0.3333, 1.0, 0.3692], ["N", 0.1667, 0.1667, 0.3692], ["N", 0.3333, 0.5, 0.3692], ["N", 0.5, 0.8333, 0.3692], ["N", 0.5, 0.3333, 0.3692], ["N", 0.6667, 0.6667, 0.3692], ["N", 0.8333, 1.0, 0.3692], ["N", 0.6667, 0.1667, 0.3692], ["N", 0.8333, 0.5, 0.3692], ["N", 0.0, 0.8333, 0.3692], ["N", 1.0, 0.3333, 0.3692], ["H", 0.3333, 1.0, 0.3471], ["H", 0.1667, 0.1667, 0.3471], ["H", 0.3333, 0.5, 0.3471], ["H", 0.5, 0.8333, 0.3471], ["H", 0.6667, 0.6667, 0.3471], ["H", 0.6667, 0.1667, 0.3471], ["H", 0.8333, 0.5, 0.3471], ["H", 0.0, 0.8333, 0.3471], ["H", 1.0, 0.3333, 0.3471], ["Ga", 0.0011, 0.4944, 0.9998], ["Ga", 0.1753, 0.8379, 0.0015], ["Ga", 0.0014, 0.9952, 0.001], ["Ga", 0.1687, 0.3327, 0.9994], ["Ga", 0.3373, 0.6641, 0.9997], ["Ga", 0.3388, 0.1708, 0.9995], ["Ga", 0.5039, 0.5007, 0.003], ["Ga", 0.6691, 0.8284, 0.9993], ["Ga", 0.5125, 0.007, 0.0006], ["Ga", 0.6679, 0.3406, 0.9984], ["Ga", 0.843, 0.6658, 0.0002], ["Ga", 0.8378, 0.162, 0.9996], ["N", 0.1697, 0.6656, 0.0123], ["N", 0.3433, 0.0049, 0.0138], ["N", 0.1692, 0.1645, 0.0128], ["N", 0.3338, 0.498, 0.0148], ["N", 0.5048, 0.8349, 0.013], ["N", 0.5012, 0.3327, 0.0149], ["N", 0.6759, 0.6675, 0.014], ["N", 0.8341, 0.9945, 0.0144], ["N", 0.6757, 0.1748, 0.0132], ["N", 0.8382, 0.4992, 0.0144], ["N", 0.0071, 0.8328, 0.015], ["N", 0.002, 0.3303, 0.0143], ["Ga", 0.1667, 0.666, 0.0557], ["Ga", 0.3351, 0.0014, 0.0563], ["Ga", 0.1673, 0.1668, 0.0558], ["Ga", 0.3326, 0.4993, 0.0566], ["Ga", 0.5009, 0.8338, 0.0559], ["Ga", 0.5004, 0.3328, 0.0566], ["Ga", 0.6688, 0.6676, 0.0564], ["Ga", 0.8331, 0.9993, 0.0563], ["Ga", 0.6686, 0.1689, 0.0557], ["Ga", 0.8337, 0.4996, 0.0562], ["Ga", 0.0004, 0.8331, 0.0567], ["Ga", 0.0, 0.3328, 0.0562], ["N", 0.0, 0.5, 0.0702], ["N", 0.1667, 0.8333, 0.0702], ["N", 0.0, 0.0, 0.0702], ["N", 0.1667, 0.3333, 0.0702], ["N", 0.3333, 0.6667, 0.0702], ["N", 0.3333, 0.1667, 0.0702], ["N", 0.5, 0.5, 0.0702], ["N", 0.6667, 0.8333, 0.0702], ["N", 0.5, 0.0, 0.0702], ["N", 0.6667, 0.3333, 0.0702], ["N", 0.8333, 0.6667, 0.0702], ["N", 0.8333, 0.1667, 0.0702], ["Ga", 0.0, 0.5, 0.1126], ["Ga", 0.1667, 0.8333, 0.1126], ["Ga", 0.0, 0.0, 0.1126], ["Ga", 0.1667, 0.3333, 0.1126], ["Ga", 0.3333, 0.6667, 0.1126], ["Ga", 0.3333, 0.1667, 0.1126], ["Ga", 0.5, 0.5, 0.1126], ["Ga", 0.6667, 0.8333, 0.1126], ["Ga", 0.5, 0.0, 0.1126], ["Ga", 0.6667, 0.3333, 0.1126], ["Ga", 0.8333, 0.6667, 0.1126], ["Ga", 0.8333, 0.1667, 0.1126], ["N", 0.1667, 0.6667, 0.1265], ["N", 0.3333, 1.0, 0.1265], ["N", 0.1667, 0.1667, 0.1265], ["N", 0.3333, 0.5, 0.1265], ["N", 0.5, 0.8333, 0.1265], ["N", 0.5, 0.3333, 0.1265], ["N", 0.6667, 0.6667, 0.1265], ["N", 0.8333, 1.0, 0.1265], ["N", 0.6667, 0.1667, 0.1265], ["N", 0.8333, 0.5, 0.1265], ["N", 0.0, 0.8333, 0.1265], ["N", 1.0, 0.3333, 0.1265], ["Ga", 0.1667, 0.6667, 0.1689], ["Ga", 0.3333, 1.0, 0.1689], ["Ga", 0.1667, 0.1667, 0.1689], ["Ga", 0.3333, 0.5, 0.1689], ["Ga", 0.5, 0.8333, 0.1689], ["Ga", 0.5, 0.3333, 0.1689], ["Ga", 0.6667, 0.6667, 0.1689], ["Ga", 0.8333, 1.0, 0.1689], ["Ga", 0.6667, 0.1667, 0.1689], ["Ga", 0.8333, 0.5, 0.1689], ["Ga", 0.0, 0.8333, 0.1689], ["Ga", 1.0, 0.3333, 0.1689], ["N", 0.0, 0.5, 0.1828], ["N", 0.1667, 0.8333, 0.1828], ["N", 0.0, 0.0, 0.1828], ["N", 0.1667, 0.3333, 0.1828], ["N", 0.3333, 0.6667, 0.1828], ["N", 0.3333, 0.1667, 0.1828], ["N", 0.5, 0.5, 0.1828], ["N", 0.6667, 0.8333, 0.1828], ["N", 0.5, 0.0, 0.1828], ["N", 0.6667, 0.3333, 0.1828], ["N", 0.8333, 0.6667, 0.1828], ["N", 0.8333, 0.1667, 0.1828], ["Ga", 0.0, 0.5, 0.2252], ["Ga", 0.1667, 0.8333, 0.2252], ["Ga", 0.0, 0.0, 0.2252], ["Ga", 0.1667, 0.3333, 0.2252], ["Ga", 0.3333, 0.6667, 0.2252], ["Ga", 0.3333, 0.1667, 0.2252], ["Ga", 0.5, 0.5, 0.2252], ["Ga", 0.6667, 0.8333, 0.2252], ["Ga", 0.5, 0.0, 0.2252], ["Ga", 0.6667, 0.3333, 0.2252], ["Ga", 0.8333, 0.6667, 0.2252], ["Ga", 0.8333, 0.1667, 0.2252], ["N", 0.1667, 0.6667, 0.2391], ["N", 0.3333, 1.0, 0.2391], ["N", 0.1667, 0.1667, 0.2391], ["N", 0.3333, 0.5, 0.2391], ["N", 0.5, 0.8333, 0.2391], ["N", 0.5, 0.3333, 0.2391], ["N", 0.6667, 0.6667, 0.2391], ["N", 0.8333, 1.0, 0.2391], ["N", 0.6667, 0.1667, 0.2391], ["N", 0.8333, 0.5, 0.2391], ["N", 0.0, 0.8333, 0.2391], ["N", 1.0, 0.3333, 0.2391], ["H", 0.3333, 1.0, 0.2612], ["H", 0.1667, 0.1667, 0.2612], ["H", 0.3333, 0.5, 0.2612], ["H", 0.5, 0.8333, 0.2612], ["H", 0.6667, 0.6667, 0.2612], ["H", 0.6667, 0.1667, 0.2612], ["H", 0.8333, 0.5, 0.2612], ["H", 0.0, 0.8333, 0.2612], ["H", 1.0, 0.3333, 0.2612], ["O", 0.9907, 0.537, 0.752], ["Al", 0.7129, 0.3497, 0.8903], ["Ti", 0.9783, 0.1424, 0.7295], ["O", 0.0417, 0.8094, 0.9095], ["N", 0.6642, 0.3922, 0.9589], ["O", 0.7081, 0.337, 0.8525], ["O", 0.8413, 0.6643, 0.649], ["O", 0.9669, 0.9445, 0.9619], ["O", 0.3366, 0.6542, 0.6535], ["O", 0.6794, 0.0115, 0.9092], ["O", 0.1375, 0.4766, 0.6933], ["N", 0.4048, 0.3293, 0.8482], ["O", 0.316, 0.0384, 0.841], ["O", 0.338, 0.7445, 0.7665], ["O", 0.8448, 0.1639, 0.8552], ["N", 0.242, 0.4996, 0.816], ["Ti", 0.9303, 0.0823, 0.8243], ["N", 0.5183, 0.0421, 0.8668], ["O", 0.4715, 0.7456, 0.9055], ["Al", 0.6288, 0.6021, 0.7729], ["Ti", 0.9898, 0.2948, 0.9407], ["N", 0.1479, 0.8249, 0.6508], ["O", 0.8117, 0.4008, 0.8032], ["Al", 0.1063, 0.4833, 0.7338], ["O", 0.342, 0.341, 0.7935], ["Al", 0.6455, 0.3646, 0.818], ["Ti", 0.6259, 0.1794, 0.6681], ["O", 0.6354, 0.4469, 0.6973], ["O", 0.9736, 0.4543, 0.9596], ["O", 0.9573, 0.9646, 0.6462], ["O", 0.6564, 0.8722, 0.6492], ["Al", 0.1785, 0.529, 0.8519], ["O", 0.0535, 0.8432, 0.7512], ["Al", 0.2933, 0.472, 0.6687], ["O", 0.5071, 0.4977, 0.7453], ["O", 0.9408, 0.0064, 0.8596], ["Al", 0.7805, 0.9263, 0.7771], ["Al", 0.0955, 0.998, 0.7687], ["O", 0.1333, 0.1744, 0.821], ["N", 0.6614, 0.3485, 0.6472], ["Al", 0.6999, 0.8502, 0.7243], ["O", 0.4449, 0.4662, 0.6482], ["O", 0.883, 0.9493, 0.9091], ["N", 0.2196, 0.1183, 0.89], ["Al", 0.3122, 0.1809, 0.8171], ["N", 0.8332, 0.1254, 0.9588], ["Ti", 0.9749, 0.34, 0.6694], ["N", 0.9929, 0.5073, 0.6512], ["Al", 0.4224, 0.5955, 0.884], ["O", 0.257, 0.0579, 0.7859], ["Ti", 0.8415, 0.0053, 0.6673], ["O", 0.7774, 0.2888, 0.9205], ["Ti", 0.3798, 0.8307, 0.7328], ["O", 0.9893, 0.2277, 0.9067], ["O", 0.4765, 0.1681, 0.6881], ["O", 0.526, 0.0442, 0.9599], ["N", 0.2265, 0.4496, 0.7564], ["Al", 0.8225, 0.4354, 0.7663], ["O", 0.4017, 0.869, 0.8207], ["Al", 0.2498, 0.8487, 0.843], ["O", 0.5005, 0.0164, 0.646], ["N", 0.7152, 0.9436, 0.8128], ["Ti", 0.4437, 0.4805, 0.8239], ["O", 0.969, 0.1629, 0.6888], ["Ti", 0.4916, 0.3572, 0.9356], ["Al", 0.6868, 0.1226, 0.9375], ["O", 0.7397, 0.533, 0.7583], ["O", 0.1948, 0.8883, 0.9618], ["O", 0.5046, 0.5117, 0.9638], ["Ti", 0.1596, 0.3308, 0.7951], ["Ti", 0.8751, 0.3299, 0.8358], ["O", 0.8367, 0.5267, 0.9025], ["Al", 0.0375, 0.7, 0.7348], ["O", 0.1403, 0.3192, 0.9603], ["O", 0.3786, 0.9713, 0.9123], ["N", 0.519, 0.7948, 0.7114], ["N", 0.6926, 0.285, 0.7444], ["Al", 0.4255, 0.126, 0.7679], ["O", 0.1445, 0.9756, 0.6918], ["Al", 0.8616, 0.075, 0.8866], ["Ti", 0.8005, 0.4823, 0.6724], ["Ti", 0.508, 0.8606, 0.6759], ["O", 0.2519, 0.451, 0.8752], ["N", 0.443, 0.4796, 0.9112], ["O", 0.9038, 0.669, 0.9615], ["Ti", 0.7583, 0.1931, 0.7251], ["O", 0.9485, 0.9763, 0.7906], ["Ti", 0.4882, 0.6423, 0.9408], ["Al", 0.3595, 0.0211, 0.9467], ["N", 0.5136, 0.1953, 0.8037], ["Al", 0.4988, 0.9185, 0.8955], ["O", 0.8213, 0.8795, 0.6956], ["O", 0.3651, 0.1795, 0.9585], ["Al", 0.025, 0.833, 0.9459], ["N", 0.0683, 0.8181, 0.8546], ["O", 0.7227, 0.7721, 0.7558], ["O", 0.3254, 0.1612, 0.6482], ["Al", 0.4866, 0.0542, 0.8281], ["O", 0.9657, 0.2582, 0.8067], ["N", 0.9795, 0.6699, 0.6952], ["Ti", 0.1387, 0.664, 0.6777], ["O", 0.4292, 0.2502, 0.7431], ["N", 0.5118, 0.6601, 0.7934], ["O", 0.8386, 0.1734, 0.6455], ["Al", 0.3057, 0.3179, 0.8817], ["Al", 0.8263, 0.9567, 0.9437], ["O", 0.6183, 0.507, 0.8089], ["O", 0.9591, 0.2994, 0.7347], ["Al", 0.3318, 0.5981, 0.7808], ["Ti", 0.8344, 0.4847, 0.9414], ["O", 0.3439, 0.8666, 0.6886], ["Ti", 0.4595, 0.3399, 0.6754], ["O", 0.1475, 0.3567, 0.6467], ["N", 0.5302, 0.2789, 0.9042], ["N", 0.1317, 0.1652, 0.7488], ["Ti", 0.4035, 0.1131, 0.8819], ["O", 0.6664, 0.8113, 0.9581], ["O", 0.1861, 0.682, 0.7213], ["N", 0.7892, 0.0276, 0.7433], ["O", 0.3587, 0.6554, 0.9606], ["N", 0.2282, 0.7065, 0.8678], ["Ti", 0.9899, 0.8176, 0.6718], ["Ti", 0.3212, 0.3475, 0.7395], ["Ti", 0.0518, 0.9504, 0.8818], ["Ti", 0.5399, 0.796, 0.8201], ["N", 0.3358, 0.3692, 0.6972], ["O", 0.6586, 0.0493, 0.6912], ["O", 0.5046, 0.6545, 0.8504], ["N", 0.9927, 0.4775, 0.8566], ["Ti", 0.0443, 0.6713, 0.877], ["Al", 0.6015, 0.3993, 0.7355], ["O", 0.4379, 0.0022, 0.7455], ["Ti", 0.2943, 0.0062, 0.6728], ["N", 0.8103, 0.3232, 0.6893]]}, "definitions": "The barrier for holes is the channel's valence edge less the insulator's, and that for electrons is the insulator's conduction edge less the channel's. By our own rule, the glass's valence edge passes over one filled level for every 20 anions, which in oxides usually puts it 0.2 to 0.7 eV under the highest, and with nitrogen can put it further. Its conduction edge passes over up to as many empty levels that are spread over fewer than ten atoms.", "run_times": ["r²SCAN and HSE06 on the channel's crystal (4 atoms): 11 s on 16 vCPUs (Intel Xeon).", "melt, quench and vibrations of the glass with PET-MAD, 6 runs (116 atoms): 3,328 to 3,561 s each on 4 vCPUs (AMD EPYC).", "r²SCAN relaxation of the glass in the DFT code, 6 runs (116 atoms): 139 to 421 s each on 16 vCPUs (AMD EPYC, Intel Xeon).", "levels of the glass in the DFT code, once with HSE06 and twice with dielectric-dependent PBE0, 6 runs (116 atoms): 267 to 682 s each on 16 vCPUs (AMD EPYC, Intel Xeon).", "melt and quench of the insulator on the channel with PET-MAD, 10 runs (302 atoms): 737 to 1,775 s each on 16 vCPUs (AMD EPYC, Intel Xeon).", "r²SCAN relaxation of the stack in the DFT code, 10 runs (392 atoms): 481 to 1,069 s each on 16 vCPUs (Intel Xeon)."]}